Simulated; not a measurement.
{"formula": "Mn5Cr4O12", "space_group": "P-1", "property": "effective masses", "method": {"name": "r²SCAN+U without spin–orbit coupling or phonons, as the bare bands' conductivity masses, averaged over each edge's carriers at 300 K", "program": "The DFT code and BoltzTraP2 26.3.1"}, "notes": ["A carrier's mass is the harmonic mean over directions.", "The distance to the next band is the least at one k-point, among the states within 0.1 eV of the edge.", "A density-of-states mass is that of one band with both spins which would hold as many carriers.", "The moments are held in their order, which a real crystal may have lost at 300 K. Another order, even of nearly the same energy, can halve or double a heavy mass.", "The calculated cell is nearly 3 copies of a smaller one. That folds the bands, so the next band can be the same one, brought from another wavevector.", "These masses can depend strongly on the U, and with the same U two codes differed by a quarter in one of our tests. Real carriers in such a crystal may hop as small polarons, which are left out.", "The remaining notes are on the crystal's structure and ground state.", "In our tests on oxides, the gap in r²SCAN with a U missed measured ones by 0.5 eV on average, and was about as often too wide as too narrow.", "r²SCAN+U can choose the wrong magnetic order, or give one to a crystal that really has none."], "caution": "Some of these results are doubtful; see the notes after them.", "structure": {"cell": {"a": 6.07, "b": 8.381, "c": 10.346, "alpha": 112.94, "beta": 107.53, "gamma": 90.38}, "sites": [["Mn", "1a", 0, 0, 0], ["Mn", "1g", 0, 0.5, 0.5], ["Mn", "2i", 0.0862, 0.9564, 0.6618], ["Mn", "2i", 0.2523, 0.3742, 0.0059], ["Mn", "2i", 0.343, 0.3354, 0.6707], ["Mn", "2i", 0.4076, 0.2921, 0.329], ["Cr", "1d", 0.5, 0, 0], ["Cr", "1f", 0.5, 0, 0.5], ["Cr", "2i", 0.161, 0.6687, 0.3331], ["Cr", "2i", 0.1743, 0.6663, 0.8356], ["Cr", "2i", 0.3299, 0.8346, 0.167], ["O", "2i", 0.0214, 0.2776, 0.5247], ["O", "2i", 0.0274, 0.767, 0.9968], ["O", "2i", 0.127, 0.4303, 0.3378], ["O", "2i", 0.1452, 0.4254, 0.8255], ["O", "2i", 0.1936, 0.9049, 0.8417], ["O", "2i", 0.1927, 0.9066, 0.3327], ["O", "2i", 0.332, 0.5691, 0.6845], ["O", "2i", 0.3173, 0.0609, 0.142], ["O", "2i", 0.3379, 0.6084, 0.1892], ["O", "2i", 0.3643, 0.1011, 0.6645], ["O", "2i", 0.4723, 0.7642, 0.0061], ["O", "2i", 0.4698, 0.7598, 0.4911]], "relaxed_in": "r²SCAN+U (U = 1.7 eV on Mn and 1 eV on Cr)", "starting_structure": "a calculated one from the Materials Project"}, "values": {"electron_mass_mₑ": 8.8, "electron_masses_by_direction_mₑ": {"at 12° from b": 4.6, "at 18° from [111]": 9.7, "at 18° from [10−1]": 48}, "electron_density_of_states_mass_mₑ": 5.5, "effective_density_of_conduction_states_at_300_K_per_cm3": 3.2e+20, "distance_to_the_next_conduction_band_of_its_spin_eV": 0.01, "distance_to_the_conduction_bottom_of_the_other_spin_eV": 1.39, "hole_mass_mₑ": 3.6, "hole_masses_by_direction_mₑ": {"at 2° from a": 1.6, "at 17° from the normal to the ac plane": 5.8, "at 17° from [01−1]": 34}, "hole_density_of_states_mass_mₑ": 2.7, "effective_density_of_valence_states_at_300_K_per_cm3": 1.1e+20, "distance_to_the_next_valence_band_of_its_spin_eV": 0.12, "distance_to_the_valence_top_of_the_other_spin_eV": 0.59}, "ground_state": {"method": "r²SCAN+U", "program": "dft", "energy_above_hull_meV_per_atom": 13, "magnetic_order": "ferrimagnetic", "kind_of_order_is_decided_in_this_method": false}, "notes_on_the_results": {"notes": ["The gap of these bands, 0.91 eV, is well under HSE06's, 2.35, but HSE06 can overstate the gaps of such compounds, so either may be the nearer.", "The remaining notes are on the crystal's structure and ground state.", "The magnetic order is undecided, since the lowest states are too close to rank with confidence."], "on_the_method": {"known_error": "We have no test on magnets or on bands as narrow as its electrons' and holes', whose masses depend strongly on the functional and the U, and whose real carriers often hop as small polarons."}}, "run_times": {"this_property": ["r²SCAN+U single point with band energies, 8 runs (42 atoms, 96 k-points, spin-polarised): from 1.9 min (bands at 1 k-point) to 7.5 min (bands at 289 k-points) on 16 vCPUs (AMD EPYC), summing to 37 min.", "BoltzTraP2, band interpolation and Boltzmann transport (42 atoms, 7 bands, 584 irreducible k-points): 9 s on 4 vCPUs (AMD EPYC).", "Together these used 10 vCPU-hours."]}}